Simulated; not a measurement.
{"formula": "C13H14N2O6S", "space_group": "P-1", "property": "electric field gradients and quadrupole couplings", "method": {"name": "r²SCAN+rVV10", "program": "dft", "known_error": "In our tests on 74 crystals, 83 quadrupole couplings of various elements lay typically 10% from the measured ones, and within 25% four times in five, though small ones can be far off."}, "notes": ["The gradients are for atoms at rest. Vzz is the tensor's principal value of largest size. A coupling is the size of eQVzz/h, for the isotope's tabulated quadrupole moment Q (Stone, IAEA, INDC(NDS)-0833, 2021). A site's number counts its element's sites in the structure's order.", "Our tests had no ²H, and no ¹⁴N in a molecule. Where water or a CH₃, NH₃ or NH₄ group turns, a measured coupling is an average, and can be far smaller.", "The remaining notes are on the crystal's structure and ground state.", "In a crystal of molecules, the gap in r²SCAN+rVV10 was typically 35 to 45% narrower than by G₀W₀ in our tests."], "caution": "Some of these results are doubtful; see the notes after them.", "structure": {"cell": {"a": 6.996, "b": 9.077, "c": 10.402, "alpha": 84.12, "beta": 81.83, "gamma": 77.63}, "sites": [["C", "2i", 0.0067, 0.3561, 0.4688], ["C", "2i", 0.057, 0.2006, 0.7739], ["C", "2i", 0.0608, 0.3439, 0.8058], ["C", "2i", 0.1741, 0.5541, 0.4906], ["C", "2i", 0.181, 0.4082, 0.4586], ["C", "2i", 0.2303, 0.1062, 0.7223], ["C", "2i", 0.2381, 0.3949, 0.7866], ["C", "2i", 0.3011, 0.0439, 0.0476], ["C", "2i", 0.3692, 0.9045, 0.9956], ["C", "2i", 0.4033, 0.941, 0.3513], ["C", "2i", 0.4112, 0.3017, 0.7367], ["C", "2i", 0.41, 0.1571, 0.7036], ["C", "2i", 0.4327, 0.1376, 0.0513], ["H", "2i", 0.0408, 0.793, 0.6526], ["H", "2i", 0.0739, 0.5842, 0.1539], ["H", "2i", 0.0801, 0.8389, 0.2166], ["H", "2i", 0.0749, 0.8516, 0.4947], ["H", "2i", 0.1593, 0.143, 0.4222], ["H", "2i", 0.1469, 0.0795, 0.0851], ["H", "2i", 0.2123, 0.2985, 0.1405], ["H", "2i", 0.2698, 0.8288, 0.9918], ["H", "2i", 0.3208, 0.3358, 0.4274], ["H", "2i", 0.3078, 0.5977, 0.485], ["H", "2i", 0.3617, 0.9192, 0.6618], ["H", "2i", 0.3728, 0.3747, 0.0376], ["H", "2i", 0.4409, 0.2972, 0.1796], ["H", "2i", 0.4502, 0.6602, 0.2785], ["O", "2i", 0.0465, 0.6702, 0.8214], ["O", "2i", 0.2213, 0.9686, 0.6914], ["O", "2i", 0.2506, 0.8874, 0.3758], ["O", "2i", 0.2988, 0.5592, 0.9615], ["O", "2i", 0.3937, 0.6338, 0.7345], ["O", "2i", 0.4083, 0.0777, 0.3685], ["N", "2i", 0.0133, 0.2034, 0.435], ["N", "2i", 0.3607, 0.2838, 0.106], ["S", "2i", 0.2446, 0.5768, 0.8285]], "relaxed_in": "r²SCAN+rVV10", "starting_structure": "a measured one from the Crystallography Open Database"}, "values": {"sites": {"C1": {"Vzz_1e21_V_per_m2": -3.06, "asymmetry": 0.41}, "C2": {"Vzz_1e21_V_per_m2": 2.23, "asymmetry": 0.25}, "C3": {"Vzz_1e21_V_per_m2": 3.41, "asymmetry": 0.19}, "C4": {"Vzz_1e21_V_per_m2": 2.76, "asymmetry": 0.13}, "C5": {"Vzz_1e21_V_per_m2": 2.87, "asymmetry": 0.17}, "C6": {"Vzz_1e21_V_per_m2": -3.58, "asymmetry": 0.4}, "C7": {"Vzz_1e21_V_per_m2": -1.74, "asymmetry": 0.26}, "C8": {"Vzz_1e21_V_per_m2": 2.71, "asymmetry": 0.14}, "C9": {"Vzz_1e21_V_per_m2": 2.75, "asymmetry": 0.16}, "C10": {"Vzz_1e21_V_per_m2": 3.61, "asymmetry": 0.31}, "C11": {"Vzz_1e21_V_per_m2": 3.3, "asymmetry": 0.1}, "C12": {"Vzz_1e21_V_per_m2": 1.44, "asymmetry": 0.41}, "C13": {"Vzz_1e21_V_per_m2": -3.13, "asymmetry": 0.5}, "H1": {"Vzz_1e21_V_per_m2": 2.92, "asymmetry": 0.04, "isotope": "2H", "quadrupole_coupling_size_MHz": 0.202, "highest_NQR_line_MHz": 0.153}, "H2": {"Vzz_1e21_V_per_m2": 2.86, "asymmetry": 0.06, "isotope": "2H", "quadrupole_coupling_size_MHz": 0.198, "highest_NQR_line_MHz": 0.152}, "H3": {"Vzz_1e21_V_per_m2": 2.85, "asymmetry": 0.08, "isotope": "2H", "quadrupole_coupling_size_MHz": 0.197, "highest_NQR_line_MHz": 0.151}, "H4": {"Vzz_1e21_V_per_m2": 2.32, "asymmetry": 0.04, "isotope": "2H", "quadrupole_coupling_size_MHz": 0.16, "highest_NQR_line_MHz": 0.122}, "H5": {"Vzz_1e21_V_per_m2": 2.24, "asymmetry": 0.05, "isotope": "2H", "quadrupole_coupling_size_MHz": 0.154, "highest_NQR_line_MHz": 0.118}, "H6": {"Vzz_1e21_V_per_m2": 2.79, "asymmetry": 0.08, "isotope": "2H", "quadrupole_coupling_size_MHz": 0.193, "highest_NQR_line_MHz": 0.149}, "H7": {"Vzz_1e21_V_per_m2": 2.63, "asymmetry": 0.07, "isotope": "2H", "quadrupole_coupling_size_MHz": 0.182, "highest_NQR_line_MHz": 0.139}, "H8": {"Vzz_1e21_V_per_m2": 2.8, "asymmetry": 0.07, "isotope": "2H", "quadrupole_coupling_size_MHz": 0.193, "highest_NQR_line_MHz": 0.148}, "H9": {"Vzz_1e21_V_per_m2": 2.81, "asymmetry": 0.06, "isotope": "2H", "quadrupole_coupling_size_MHz": 0.194, "highest_NQR_line_MHz": 0.149}, "H10": {"Vzz_1e21_V_per_m2": 2.86, "asymmetry": 0.07, "isotope": "2H", "quadrupole_coupling_size_MHz": 0.198, "highest_NQR_line_MHz": 0.152}, "H11": {"Vzz_1e21_V_per_m2": 2.45, "asymmetry": 0.19, "isotope": "2H", "quadrupole_coupling_size_MHz": 0.169, "highest_NQR_line_MHz": 0.135}, "H12": {"Vzz_1e21_V_per_m2": 2.49, "asymmetry": 0.06, "isotope": "2H", "quadrupole_coupling_size_MHz": 0.172, "highest_NQR_line_MHz": 0.131}, "H13": {"Vzz_1e21_V_per_m2": 2.48, "asymmetry": 0.06, "isotope": "2H", "quadrupole_coupling_size_MHz": 0.171, "highest_NQR_line_MHz": 0.131}, "H14": {"Vzz_1e21_V_per_m2": 2.84, "asymmetry": 0.03, "isotope": "2H", "quadrupole_coupling_size_MHz": 0.196, "highest_NQR_line_MHz": 0.149}, "O1": {"Vzz_1e21_V_per_m2": 12.8, "asymmetry": 0.09, "isotope": "17O", "quadrupole_coupling_size_MHz": 7.94, "highest_NQR_line_MHz": 2.38}, "O2": {"Vzz_1e21_V_per_m2": 13.4, "asymmetry": 0.52, "isotope": "17O", "quadrupole_coupling_size_MHz": 8.31, "highest_NQR_line_MHz": 2.38}, "O3": {"Vzz_1e21_V_per_m2": -13.3, "asymmetry": 0.5, "isotope": "17O", "quadrupole_coupling_size_MHz": 8.23, "highest_NQR_line_MHz": 2.36}, "O4": {"Vzz_1e21_V_per_m2": 12.3, "asymmetry": 0.18, "isotope": "17O", "quadrupole_coupling_size_MHz": 7.63, "highest_NQR_line_MHz": 2.27}, "O5": {"Vzz_1e21_V_per_m2": 12.3, "asymmetry": 0.11, "isotope": "17O", "quadrupole_coupling_size_MHz": 7.63, "highest_NQR_line_MHz": 2.28}, "O6": {"Vzz_1e21_V_per_m2": -10.3, "asymmetry": 0.92, "isotope": "17O", "quadrupole_coupling_size_MHz": 6.38, "highest_NQR_line_MHz": 1.71}, "N1": {"Vzz_1e21_V_per_m2": 2.89, "asymmetry": 0.47, "Vzz_axis": "towards a neighbouring C", "isotope": "14N", "quadrupole_coupling_size_MHz": 1.43, "highest_NQR_line_MHz": 1.24}, "N2": {"Vzz_1e21_V_per_m2": 2.83, "asymmetry": 0.06, "Vzz_axis": "towards a neighbouring C", "isotope": "14N", "quadrupole_coupling_size_MHz": 1.4, "highest_NQR_line_MHz": 1.07}, "S": {"Vzz_1e21_V_per_m2": -1.86, "asymmetry": 0.32, "isotope": "33S", "quadrupole_coupling_size_MHz": 3.13, "highest_NQR_line_MHz": 1.59}}}, "ground_state": {"method": "r²SCAN+rVV10", "program": "dft", "energy_above_hull_meV_per_atom": 169, "magnetic_order": "none"}, "notes_on_the_results": {"notes": ["By Löwdin's projections, N1's p orbital along the axis of Vzz holds 1.26 electrons, and the two across it 1.42 each on average; N2's p orbital along the axis of Vzz holds 1.26 electrons, and the two across it 1.42 each on average. These counts move charge from anions to cations, so they compare only between sites with like neighbours, and to about 0.03 electron. In our tests an imbalance of under 0.2 electron followed the gradient poorly.", "Where the asymmetry is near 1, Vzz's sign and axis say little."]}, "run_times": {"this_property": ["r²SCAN+rVV10 single point with electric field gradients (72 atoms, 72 k-points): 23 s on 16 vCPUs (AMD EPYC).", "r²SCAN+rVV10 single point (72 atoms, 72 k-points): 36 s on 16 vCPUs (AMD EPYC).", "Together these used 16 vCPU-minutes."]}}